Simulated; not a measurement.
{"formula": "Ba3ZrRu2O9", "space_group": "P6_3/mmc", "property": "band gap", "method": {"name": "HSE06, without phonons or spin–orbit coupling", "program": "dft", "known_error": "In our one test on a magnet of a 4d or 5d metal HSE06's gap was about 2 eV wider than the measured one, and in 44 magnetic insulators of 3d metals it missed by 0.7 eV on average."}, "notes": ["The least direct gap is taken within one spin.", "HSE06's band edges were sought on its k-mesh, at points where the ground state's bands lie at or near their edges, and where its own levels pointed to a narrower gap. So a place that symmetry doesn't fix is usually taken from those bands, and is only rough.", "An atomic sphere holds only a third to three quarters of a 4d or 5d ion's spin.", "Coordinates of k are in the reciprocal axes of the conventional cell.", "The remaining notes are on the crystal's structure and ground state.", "Without a U, r²SCAN can turn an insulating oxide or halide with moments into a metal.", "r²SCAN can give a metal moments that are too large, or that the real one lacks, and can choose the wrong order."], "caution": "Some of these results are doubtful; see the notes after them.", "values": {"band_gap_eV": 1.09, "gap_type": "between opposite spins", "valence_top_at": "near k = (0.49, 0, 0)", "conduction_bottom_at": "Γ", "least_direct_gap_eV": 1.43, "least_direct_gap_at": "near k = (0.49, 0, 0)", "sizes_of_the_largest_moments_within_atomic_spheres_μB": {"Ru": 0.89}}, "structure": {"cell": {"a": 5.804, "c": 14.29}, "sites": [["Ba", "2b", 0, 0, 0.25], ["Ba", "4f", "1/3", "2/3", 0.0922], ["Zr", "2a", 0, 0, 0], ["Ru", "4f", "1/3", "2/3", 0.6637], ["O", "6h", 0.5105, 0.021, 0.25], ["O", "12k", 0.1704, 0.3408, 0.5833]], "relaxed_in": "r²SCAN", "starting_structure": "a measured one from the Crystallography Open Database"}, "ground_state": {"method": "r²SCAN", "program": "dft", "energy_above_hull_meV_per_atom": 6, "band_gap_eV": 0.0, "magnetic_order": "ferromagnetic", "kind_of_order_is_decided_in_this_method": false}, "notes_on_the_results": {"notes": ["The valence top is in the minority spin, and the conduction bottom in the other.", "HSE06's state is the lower of two that were found with the d or f orbitals filled differently, by 21 meV per atom.", "HSE06 can hold up moments and open a false gap in a compound of a 4d or 5d metal that is really a metal, as many ruthenates and molybdates are.", "The structure was relaxed as a metal's, since r²SCAN leaves it no gap.", "The remaining notes are on the crystal's structure and ground state.", "The magnetic order is undecided, since the lowest states are too close to rank with confidence.", "The Ru ions lie on a symmetry axis and, by a rough count from the net moment, may have their d level partly filled. Uniform strains that split it led to no clearly lower state, but no run started from a Jahn–Teller distortion that alternates from ion to ion. So r²SCAN could have missed a gap that needs such a distortion, or an order of the orbitals or charges.", "The ground state leaves out spin–orbit coupling, which is strong on Ru, and can change or remove the moments, and with them the order and any gap."]}, "run_times": {"this_property": ["HSE06 single point with band energies, 4 runs (30 atoms, 50 k-points, spin-polarised): from 5.2 min (bands at 7 k-points) to 21 min (bands at 21 k-points) on 32 vCPUs (AMD EPYC), summing to 59 min.", "PBEsol+U single point, 2 runs (30 atoms, 9 k-points, spin-polarised): 14 to 49 s each on 4 vCPUs (AMD EPYC).", "PBEsol+U search for the lowest filling of the orbitals (30 atoms, 9 k-points, spin-polarised, light settings): 11 min on 4 vCPUs (AMD EPYC).", "PBEsol+U single point, 2 runs (30 atoms, 9 k-points, spin-polarised): 17 to 18 s each on 4 vCPUs (AMD EPYC).", "Together these used 32 vCPU-hours."]}}